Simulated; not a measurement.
{"series": "N on Ge in SiGe", "what_changes": "the dopant's concentration, and with it the shape of its ordered array", "about": "These values are gathered from the members' own records, and the series may have further members that aren't given here. A pair of members is compared in the methods that have both. The methods disagree on it if two put it in opposite orders, each by more than any stated margin, and it's otherwise too close to tell if one is within that margin. Signs are counted likewise. A percentage is null where the mean size is within the margin. Agreement between methods doesn't show that they're right.", "quantities": [{"quantity": "free electrons for each dopant, with holes negative", "methods_and_checks": ["Plane-wave PAW calculations in VASP 6.6.1 (our patched build) of ordered supercells with the undoped lattice, on r²SCAN's structures (with rVV10 in a layered host), with no spin–orbit coupling. Our own script unfolds their bands onto the host's."], "members": [{"member": "0.926% of the Ge sites (2.2×10²⁰ cm⁻³)", "note": "It lowers its site's symmetry to the point group 3m. In r²SCAN, TASK and LAK it has a moment. In TASK a band edge isn't well defined. In r²SCAN and LAK other states lie between the host's edges, so the cell's own gap is narrower.", "r²SCAN": 0.0, "TASK": 0.0, "LAK": 0.0}, {"member": "1.56% of the Ge sites (3.7×10²⁰ cm⁻³)", "note": "It lowers its site's symmetry to the point group 3m. In r²SCAN, TASK and LAK it has a moment. In r²SCAN, TASK and LAK a band edge isn't well defined.", "r²SCAN": 0.0, "TASK": 0.0, "LAK": 0.0}, {"member": "3.12% of the Ge sites (7.3×10²⁰ cm⁻³)", "note": "It lowers its site's symmetry to the point group 3m. In HSE06, r²SCAN, TASK and LAK it has a moment. In HSE06, r²SCAN, TASK and LAK a band edge isn't well defined.", "HSE06": 0.0, "r²SCAN": 0.0, "TASK": 0.0, "LAK": 0.0}, {"member": "3.7% of the Ge sites (8.7×10²⁰ cm⁻³)", "note": "It lowers its site's symmetry to the point group 3m. Another site or form lies close, and the other methods might prefer it. In HSE06, r²SCAN, TASK and LAK it has a moment. In TASK and LAK a band edge isn't well defined. In HSE06 and r²SCAN other states lie between the host's edges, so the cell's own gap is narrower.", "HSE06": 0.0, "r²SCAN": 0.0, "TASK": 0.0, "LAK": 0.0}, {"member": "6.25% of the Ge sites (1.5×10²¹ cm⁻³)", "note": "It lowers its site's symmetry to the point group 3m. Another site or form lies close, and the other methods might prefer it. In HSE06, r²SCAN, TASK and LAK it has a moment. In TASK a band edge isn't well defined. In HSE06, r²SCAN and LAK other states lie between the host's edges, so the cell's own gap is narrower.", "HSE06": 0.0, "r²SCAN": 0.0, "TASK": 0.0, "LAK": 0.0}], "agreement": {"margin": 0.15, "all methods": {"on_each_member's_sign": {"agree": 0, "disagree": 0, "too_close_to_tell": 5}, "on_each_pair's_order": {"agree": 0, "disagree": 0, "too_close_to_tell": 10}}, "TASK against r²SCAN": {"on_each_member's_sign": {"agree": 0, "disagree": 0, "too_close_to_tell": 5}, "on_each_pair's_order": {"agree": 0, "disagree": 0, "too_close_to_tell": 10}, "mean_difference": 0.0, "mean_absolute_difference_as_percent_of_the_mean_size": null, "mean_absolute_difference_in_changes_between_members_as_percent_of_their_mean_size": null}, "LAK against r²SCAN": {"on_each_member's_sign": {"agree": 0, "disagree": 0, "too_close_to_tell": 5}, "on_each_pair's_order": {"agree": 0, "disagree": 0, "too_close_to_tell": 10}, "mean_difference": 0.0, "mean_absolute_difference_as_percent_of_the_mean_size": null, "mean_absolute_difference_in_changes_between_members_as_percent_of_their_mean_size": null}, "HSE06 against r²SCAN": {"on_each_member's_sign": {"agree": 0, "disagree": 0, "too_close_to_tell": 3}, "on_each_pair's_order": {"agree": 0, "disagree": 0, "too_close_to_tell": 3}, "mean_difference": 0.0, "mean_absolute_difference_as_percent_of_the_mean_size": null, "mean_absolute_difference_in_changes_between_members_as_percent_of_their_mean_size": null}}}, {"quantity": "the gap between the cell's own filled and empty bands, at the undoped lattice, in eV", "methods_and_checks": ["Plane-wave PAW calculations in VASP 6.6.1 (our patched build) of ordered supercells with the undoped lattice, on r²SCAN's structures (with rVV10 in a layered host), with no spin–orbit coupling. Our own script unfolds their bands onto the host's. It's over the k-points that were run, and counts the dopant's own bands. It's negative where they overlap, and isn't given where the carriers are clearly free or a band is partly filled."], "members": [{"member": "0.926% of the Ge sites (2.2×10²⁰ cm⁻³)", "note": "It lowers its site's symmetry to the point group 3m. In r²SCAN, TASK and LAK it has a moment. In TASK a band edge isn't well defined. In r²SCAN and LAK other states lie between the host's edges, so the cell's own gap is narrower.", "r²SCAN": 0.503, "TASK": 0.806, "LAK": 0.836}, {"member": "1.56% of the Ge sites (3.7×10²⁰ cm⁻³)", "note": "It lowers its site's symmetry to the point group 3m. In r²SCAN, TASK and LAK it has a moment. In r²SCAN, TASK and LAK a band edge isn't well defined.", "r²SCAN": 0.253, "TASK": 0.559, "LAK": 0.571}, {"member": "3.12% of the Ge sites (7.3×10²⁰ cm⁻³)", "note": "It lowers its site's symmetry to the point group 3m. In HSE06, r²SCAN, TASK and LAK it has a moment. In HSE06, r²SCAN, TASK and LAK a band edge isn't well defined.", "HSE06": 0.492, "r²SCAN": 0.203, "TASK": 0.5, "LAK": 0.503}, {"member": "3.7% of the Ge sites (8.7×10²⁰ cm⁻³)", "note": "It lowers its site's symmetry to the point group 3m. Another site or form lies close, and the other methods might prefer it. In HSE06, r²SCAN, TASK and LAK it has a moment. In TASK and LAK a band edge isn't well defined. In HSE06 and r²SCAN other states lie between the host's edges, so the cell's own gap is narrower.", "HSE06": 0.173, "r²SCAN": 0.012, "TASK": 0.156, "LAK": 0.152}, {"member": "6.25% of the Ge sites (1.5×10²¹ cm⁻³)", "note": "It lowers its site's symmetry to the point group 3m. Another site or form lies close, and the other methods might prefer it. In HSE06, r²SCAN, TASK and LAK it has a moment. In TASK a band edge isn't well defined. In HSE06, r²SCAN and LAK other states lie between the host's edges, so the cell's own gap is narrower.", "HSE06": 0.412, "r²SCAN": 0.155, "TASK": 0.442, "LAK": 0.432}], "agreement": {"margin": 0.01, "all methods": {"on_each_member's_sign": {"agree": 5, "disagree": 0}, "on_each_pair's_order": {"agree": 10, "disagree": 0}}, "TASK against r²SCAN": {"on_each_member's_sign": {"agree": 5, "disagree": 0}, "on_each_pair's_order": {"agree": 10, "disagree": 0}, "mean_difference": 0.267, "mean_absolute_difference_as_percent_of_the_mean_size": 118.7, "mean_absolute_difference_in_changes_between_members_as_percent_of_their_mean_size": 31.5}, "LAK against r²SCAN": {"on_each_member's_sign": {"agree": 5, "disagree": 0}, "on_each_pair's_order": {"agree": 10, "disagree": 0}, "mean_difference": 0.274, "mean_absolute_difference_as_percent_of_the_mean_size": 121.5, "mean_absolute_difference_in_changes_between_members_as_percent_of_their_mean_size": 39.5}, "HSE06 against r²SCAN": {"on_each_member's_sign": {"agree": 3, "disagree": 0}, "on_each_pair's_order": {"agree": 3, "disagree": 0}, "mean_difference": 0.236, "mean_absolute_difference_as_percent_of_the_mean_size": 191.1, "mean_absolute_difference_in_changes_between_members_as_percent_of_their_mean_size": 67.0}}}, {"quantity": "the change in the gap between the host's band edges, at the undoped lattice, in eV", "methods_and_checks": ["Plane-wave PAW calculations in VASP 6.6.1 (our patched build) of ordered supercells with the undoped lattice, on r²SCAN's structures (with rVV10 in a layered host), with no spin–orbit coupling. Our own script unfolds their bands onto the host's. None of these functionals has the carriers' dynamical screening, which narrows a real doped crystal's gap, and only the hybrid has part of their exchange. The gap's narrowing by carriers missed our check: for Si in β-Ga₂O₃ and Zn in GaAs, HSE06 gave only about 12% of that inferred from measurements, and the meta-GGAs about 5%. For 11 isovalent dopants in tetrahedral hosts and In₂O₃, HSE06's change of gap, with the lattice free, always had the measured sign, and a median error of 0.02 eV, or 18% (15 to 34% in the meta-GGAs). It missed our check on the differences between one host's dopants. The array's shape matters. For 147 dopants in two shapes of cell, scaled to one concentration, r²SCAN's change of gap differed by a median of 0.012 eV (28% of it), and for one in ten by over 0.04 eV, or more than its own size. The edges are the host's own, at Γ and at 0.83 of the way from Γ to X, and each is the mean of any states that the dopant splits, at one k-point of the cell. Its own states, a split-off one or another valley may lie further into the gap."], "members": [{"member": "0.926% of the Ge sites (2.2×10²⁰ cm⁻³)", "note": "It lowers its site's symmetry to the point group 3m. In r²SCAN, TASK and LAK it has a moment. In TASK a band edge isn't well defined. In r²SCAN and LAK other states lie between the host's edges, so the cell's own gap is narrower.", "r²SCAN": 0.002, "LAK": -0.004}, {"member": "1.56% of the Ge sites (3.7×10²⁰ cm⁻³)", "note": "It lowers its site's symmetry to the point group 3m. In r²SCAN, TASK and LAK it has a moment. In r²SCAN, TASK and LAK a band edge isn't well defined."}, {"member": "3.12% of the Ge sites (7.3×10²⁰ cm⁻³)", "note": "It lowers its site's symmetry to the point group 3m. In HSE06, r²SCAN, TASK and LAK it has a moment. In HSE06, r²SCAN, TASK and LAK a band edge isn't well defined."}, {"member": "3.7% of the Ge sites (8.7×10²⁰ cm⁻³)", "note": "It lowers its site's symmetry to the point group 3m. Another site or form lies close, and the other methods might prefer it. In HSE06, r²SCAN, TASK and LAK it has a moment. In TASK and LAK a band edge isn't well defined. In HSE06 and r²SCAN other states lie between the host's edges, so the cell's own gap is narrower.", "HSE06": -0.017, "r²SCAN": -0.016}, {"member": "6.25% of the Ge sites (1.5×10²¹ cm⁻³)", "note": "It lowers its site's symmetry to the point group 3m. Another site or form lies close, and the other methods might prefer it. In HSE06, r²SCAN, TASK and LAK it has a moment. In TASK a band edge isn't well defined. In HSE06, r²SCAN and LAK other states lie between the host's edges, so the cell's own gap is narrower.", "HSE06": 0.02, "r²SCAN": 0.036, "LAK": -0.008}], "agreement": {"margin": 0.01, "all methods": {"on_each_member's_sign": {"agree": 1, "disagree": 0, "too_close_to_tell": 2}, "on_each_pair's_order": {"agree": 1, "disagree": 0, "too_close_to_tell": 1}}, "LAK against r²SCAN": {"on_each_member's_sign": {"agree": 0, "disagree": 0, "too_close_to_tell": 2}, "on_each_pair's_order": {"agree": 0, "disagree": 0, "too_close_to_tell": 1}, "mean_difference": -0.025, "mean_absolute_difference_as_percent_of_the_mean_size": 131.6, "mean_absolute_difference_in_changes_between_members_as_percent_of_their_mean_size": 111.8}, "HSE06 against r²SCAN": {"on_each_member's_sign": {"agree": 2, "disagree": 0}, "on_each_pair's_order": {"agree": 1, "disagree": 0}, "mean_difference": -0.0085, "mean_absolute_difference_as_percent_of_the_mean_size": 32.7, "mean_absolute_difference_in_changes_between_members_as_percent_of_their_mean_size": 28.8}}}, {"quantity": "the change in the gap once the lattice is free, in eV", "methods_and_checks": ["Plane-wave PAW calculations in VASP 6.6.1 (our patched build) of ordered supercells with the undoped lattice, on r²SCAN's structures (with rVV10 in a layered host), with no spin–orbit coupling. Our own script unfolds their bands onto the host's. None of these functionals has the carriers' dynamical screening, which narrows a real doped crystal's gap, and only the hybrid has part of their exchange. The gap's narrowing by carriers missed our check: for Si in β-Ga₂O₃ and Zn in GaAs, HSE06 gave only about 12% of that inferred from measurements, and the meta-GGAs about 5%. For 11 isovalent dopants in tetrahedral hosts and In₂O₃, HSE06's change of gap, with the lattice free, always had the measured sign, and a median error of 0.02 eV, or 18% (15 to 34% in the meta-GGAs). It missed our check on the differences between one host's dopants. The array's shape matters. For 147 dopants in two shapes of cell, scaled to one concentration, r²SCAN's change of gap differed by a median of 0.012 eV (28% of it), and for one in ten by over 0.04 eV, or more than its own size. The edges are the host's own, at Γ and at 0.83 of the way from Γ to X, and each is the mean of any states that the dopant splits, at one k-point of the cell. Its own states, a split-off one or another valley may lie further into the gap. To that is added the undoped host's change of gap, in r²SCAN, under the strain that would free the doped cell."], "members": [{"member": "0.926% of the Ge sites (2.2×10²⁰ cm⁻³)", "note": "It lowers its site's symmetry to the point group 3m. In r²SCAN, TASK and LAK it has a moment. In TASK a band edge isn't well defined. In r²SCAN and LAK other states lie between the host's edges, so the cell's own gap is narrower.", "r²SCAN": -0.005, "LAK": -0.011}, {"member": "1.56% of the Ge sites (3.7×10²⁰ cm⁻³)", "note": "It lowers its site's symmetry to the point group 3m. In r²SCAN, TASK and LAK it has a moment. In r²SCAN, TASK and LAK a band edge isn't well defined."}, {"member": "3.12% of the Ge sites (7.3×10²⁰ cm⁻³)", "note": "It lowers its site's symmetry to the point group 3m. In HSE06, r²SCAN, TASK and LAK it has a moment. In HSE06, r²SCAN, TASK and LAK a band edge isn't well defined."}, {"member": "3.7% of the Ge sites (8.7×10²⁰ cm⁻³)", "note": "It lowers its site's symmetry to the point group 3m. Another site or form lies close, and the other methods might prefer it. In HSE06, r²SCAN, TASK and LAK it has a moment. In TASK and LAK a band edge isn't well defined. In HSE06 and r²SCAN other states lie between the host's edges, so the cell's own gap is narrower.", "HSE06": -0.041, "r²SCAN": -0.041}, {"member": "6.25% of the Ge sites (1.5×10²¹ cm⁻³)", "note": "It lowers its site's symmetry to the point group 3m. Another site or form lies close, and the other methods might prefer it. In HSE06, r²SCAN, TASK and LAK it has a moment. In TASK a band edge isn't well defined. In HSE06, r²SCAN and LAK other states lie between the host's edges, so the cell's own gap is narrower.", "HSE06": -0.025, "r²SCAN": -0.008, "LAK": -0.052}], "agreement": {"margin": 0.01, "all methods": {"on_each_member's_sign": {"agree": 1, "disagree": 0, "too_close_to_tell": 2}, "on_each_pair's_order": {"agree": 1, "disagree": 0, "too_close_to_tell": 1}}, "LAK against r²SCAN": {"on_each_member's_sign": {"agree": 0, "disagree": 0, "too_close_to_tell": 2}, "on_each_pair's_order": {"agree": 0, "disagree": 0, "too_close_to_tell": 1}, "mean_difference": -0.025, "mean_absolute_difference_as_percent_of_the_mean_size": null, "mean_absolute_difference_in_changes_between_members_as_percent_of_their_mean_size": null}, "HSE06 against r²SCAN": {"on_each_member's_sign": {"agree": 1, "disagree": 0, "too_close_to_tell": 1}, "on_each_pair's_order": {"agree": 1, "disagree": 0}, "mean_difference": -0.0085, "mean_absolute_difference_as_percent_of_the_mean_size": 34.7, "mean_absolute_difference_in_changes_between_members_as_percent_of_their_mean_size": 51.5}}}, {"quantity": "the lattice's mean linear strain over the dopants' density, in Å³", "methods_and_checks": ["r²SCAN in VASP 6.6.1 (our patched build): the stress of an ordered supercell, relaxed at the undoped lattice, over the host's stiffness. Against measured lattices, for 17 dopants in Si, Ge, diamond, GaAs, GaSb and two oxides, the median error in the strain over the dopants' density was 0.25 Å³, or 9%, with every sign right, which passed our check. In those oxides, Nb's in SrTiO₃ was 1% too large, and Sn's in In₂O₃ 37% too small. It has no layered host."], "members": [{"member": "0.926% of the Ge sites (2.2×10²⁰ cm⁻³)", "note": "It lowers its site's symmetry to the point group 3m. In r²SCAN, TASK and LAK it has a moment. In TASK a band edge isn't well defined. In r²SCAN and LAK other states lie between the host's edges, so the cell's own gap is narrower.", "r²SCAN": -6.82}, {"member": "1.56% of the Ge sites (3.7×10²⁰ cm⁻³)", "note": "It lowers its site's symmetry to the point group 3m. In r²SCAN, TASK and LAK it has a moment. In r²SCAN, TASK and LAK a band edge isn't well defined.", "r²SCAN": -6.49}, {"member": "3.12% of the Ge sites (7.3×10²⁰ cm⁻³)", "note": "It lowers its site's symmetry to the point group 3m. In HSE06, r²SCAN, TASK and LAK it has a moment. In HSE06, r²SCAN, TASK and LAK a band edge isn't well defined.", "r²SCAN": -6.5}, {"member": "3.7% of the Ge sites (8.7×10²⁰ cm⁻³)", "note": "It lowers its site's symmetry to the point group 3m. Another site or form lies close, and the other methods might prefer it. In HSE06, r²SCAN, TASK and LAK it has a moment. In TASK and LAK a band edge isn't well defined. In HSE06 and r²SCAN other states lie between the host's edges, so the cell's own gap is narrower.", "r²SCAN": -6.08}, {"member": "6.25% of the Ge sites (1.5×10²¹ cm⁻³)", "note": "It lowers its site's symmetry to the point group 3m. Another site or form lies close, and the other methods might prefer it. In HSE06, r²SCAN, TASK and LAK it has a moment. In TASK a band edge isn't well defined. In HSE06, r²SCAN and LAK other states lie between the host's edges, so the cell's own gap is narrower.", "r²SCAN": -6.59}]}]}